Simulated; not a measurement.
{"material": "amorphous Nb₀.₉Hf₀.₁O₂.₄₅ on monolayer WS₂", "family": "amorphous insulators on monolayer channels", "design": {"channel": "WS2", "host": "Nb", "guest": "Hf", "share": 0.1, "nitrogen": 0}, "what": "one periodic stack of amorphous Nb₀.₉Hf₀.₁O₂.₄₅ and monolayer WS₂, with two interfaces", "formula": "Hf3Nb28W12H8O80S24", "method": "A stack is periodic, with one perfect trigonal prismatic sheet of 12 formula units between the two faces of a film of the insulator. The film was melted and quenched alone by the learned potential PET-MAD, with every mass set to 25 u, and four hydrogens on each face, which extra anions balance (two H₂O in an oxide). Restraints kept it within 21 Å, the anions apart, and each hydrogen on an anion near its face. That potential, with D3's dispersion, laid the sheet on the film and set the stack's height. Then r²SCAN+rVV10 relaxed its atoms for up to about eight steps at Γ, and r²SCAN at one other k-point lined up the sheet and the film's middle by the potentials at their atoms. The insulator's edges are medians over 6 cells of the glass alone, which PET-MAD quenched and r²SCAN relaxed. They are from PBE0 with 1/ε∞ of exact exchange, in one snapshot of PET-MAD's zero-point and 300 K vibrations. The sheet is cut from the 2H crystal, as r²SCAN+rVV10 relaxes that. Its edges are the free sheet's in HSE06, each moved as spin–orbit coupling moves r²SCAN's. The code is our DFT code, but for the crystal, the spin–orbit shifts and the glass's ε∞, which are VASP's.", "check_against_measurements": {"summary": "This method failed its check, against 20 barriers for holes by photoemission on MoS₂ and WS₂ of one or more layers. A change of insulator was 1.31 eV off (root mean square), where 0.5 was allowed and predicting no change gives 1.28. The values were 1.0 eV off, and the worst, one each of TiO₂ and ZnO, 2.5 eV. Three changes of channel on silica were 0.95 eV off, against 0.57. Six conduction edges by internal photoemission were from 0.4 eV too low to 1.4 eV too high. These figures are from before hydrogen was tethered to the anions in the melt. The channel's gap, which the barrier for electrons subtracts, is unchecked, as are the density, the permittivity and the bonds.", "properties": {}}, "caveats": ["The barriers rest on the dipoles of the film's faces, which the potential and the assumed amount of hydrogen set, and the standard errors leave that out. The potential feels no long-range field, and nothing keeps a film unpolarised. So a stack's barriers are for the film's middle, between faces whose own can differ by 2 eV. An insulator that is grown on a sheet may meet it quite differently, and its screening of the sheet's gap isn't included.", "A stack has a gap if r²SCAN gives it over 0.3 eV at its one k-point. The others are averaged in, and the mean is unsound if they are the majority.", "By our own rule, a cell is partly crystallised if its cations' strongest Bragg peak is over half a perfect crystal's. Glassy ones have 0.15 to 0.4 of it, and some lie between.", "The hybrid's gaps of these glasses can miss those of real films by about 2 eV either way. Silica's is 9.9 eV against a measured 8.9 (Afanas'ev and Stesmans, 2000).", "The quick quench leaves defects in some films, such as molecules of water, or silicon with under four anions."], "this_stack": {"electron_barrier_ev": -0.036, "hole_barrier_ev": 3.301, "r2scan_gap_at_one_k_point_ev": 1.619}, "mean_of_all_stacks": {"electron_barrier_ev": 0.0, "hole_barrier_ev": 3.264, "percent_with_a_gap": 100.0}, "partly_crystallised": false, "strongest_bragg_peak_of_the_cations": 0.374, "closest_pair_across_without_hydrogen": {"atoms": "S–O", "angstrom": 2.98}, "hydrogens_on_no_anion": 0, "oxygens_with_two_or_more_hydrogens": 1, "quench_ps": 13.8, "structure_from_learned_potential": {"lattice_angstrom": [[10.97, 0.0, 0.0], [-5.485, 9.5, 0.0], [0.0, 0.0, 25.011]], "sites_fractional": [["W", 0.1672, 0.6804, 0.0664], ["S", 0.8356, 0.3488, 0.004], ["S", 0.834, 0.3481, 0.1287], ["W", 0.3343, 0.0139, 0.0657], ["S", 0.0015, 0.6817, 0.0041], ["S", 0.0012, 0.6804, 0.1291], ["W", 0.1674, 0.1804, 0.0661], ["S", 0.8349, 0.8481, 0.0043], ["S", 0.8341, 0.8468, 0.1294], ["W", 0.334, 0.5139, 0.066], ["S", 0.9991, 0.1799, 0.0053], ["S", 0.0021, 0.1817, 0.1293], ["W", 0.5013, 0.8476, 0.0665], ["S", 0.1668, 0.5135, 0.0039], ["S", 0.1683, 0.5145, 0.1287], ["W", 0.5014, 0.3487, 0.0651], ["S", 0.167, 0.0136, 0.0037], ["S", 0.1689, 0.0151, 0.1286], ["W", 0.6678, 0.6809, 0.0664], ["S", 0.3332, 0.3471, 0.0032], ["S", 0.3348, 0.3473, 0.1276], ["W", 0.8334, 0.0134, 0.0672], ["S", 0.5009, 0.6808, 0.0039], ["S", 0.5003, 0.68, 0.1288], ["W", 0.6684, 0.1807, 0.0658], ["S", 0.334, 0.8466, 0.0039], ["S", 0.334, 0.8476, 0.1287], ["W", 0.8348, 0.5151, 0.0662], ["S", 0.5011, 0.1807, 0.0031], ["S", 0.5024, 0.1835, 0.1268], ["W", 0.0009, 0.8472, 0.0668], ["S", 0.6689, 0.5154, 0.0033], ["S", 0.6671, 0.5135, 0.1282], ["W", 0.001, 0.3477, 0.0668], ["S", 0.6683, 0.0137, 0.0039], ["S", 0.6668, 0.0149, 0.1291], ["O", 0.1257, 0.8732, 0.7256], ["O", 0.0422, 0.7823, 0.5573], ["Nb", 0.4199, 0.0878, 0.6207], ["O", 0.6207, 0.9432, 0.5316], ["Nb", 0.8676, 0.155, 0.6406], ["O", 0.5534, 0.2874, 0.6428], ["O", 0.2417, 0.6549, 0.5631], ["O", 0.2115, 0.4974, 0.6461], ["Nb", 0.3335, 0.1998, 0.3999], ["O", 0.1352, 0.577, 0.2528], ["Nb", 0.8078, 0.9302, 0.7637], ["O", 0.8696, 0.0652, 0.5779], ["O", 0.3449, 0.2974, 0.686], ["O", 0.8691, 0.8061, 0.7601], ["O", 0.8226, 0.0341, 0.7011], ["Nb", 0.0133, 0.0377, 0.4473], ["O", 0.7384, 0.5966, 0.3799], ["O", 0.4726, 0.8514, 0.2655], ["O", 0.5641, 0.7983, 0.6195], ["O", 0.927, 0.8725, 0.3969], ["Nb", 0.0884, 0.5586, 0.6097], ["O", 0.5054, 0.9676, 0.3721], ["O", 0.8071, 0.94, 0.4632], ["Nb", 0.636, 0.6841, 0.6037], ["Nb", 0.125, 0.9025, 0.3488], ["O", 0.4816, 0.5011, 0.6299], ["Nb", 0.6241, 0.2436, 0.4817], ["O", 0.4982, 0.6338, 0.4346], ["O", 0.4732, 0.612, 0.2823], ["O", 0.2162, 0.3706, 0.2439], ["Nb", 0.3377, 0.2896, 0.7659], ["O", 0.063, 0.0268, 0.5157], ["O", 0.077, 0.2122, 0.6411], ["Nb", 0.2587, 0.3625, 0.6307], ["O", 0.3412, 0.1241, 0.7823], ["O", 0.1502, 0.2091, 0.4051], ["O", 0.9217, 0.4736, 0.333], ["O", 0.6955, 0.1508, 0.6328], ["O", 0.1754, 0.0086, 0.4202], ["O", 0.9376, 0.3581, 0.6333], ["O", 0.0475, 0.9436, 0.2982], ["O", 0.9031, 0.2422, 0.8894], ["Nb", 0.5843, 0.4502, 0.6833], ["Nb", 0.0402, 0.9307, 0.5874], ["Nb", 0.7943, 0.088, 0.509], ["Nb", 0.0827, 0.2541, 0.8247], ["O", 0.4063, 0.3494, 0.4594], ["O", 0.9646, 0.4278, 0.432], ["O", 0.0713, 0.6708, 0.6569], ["O", 0.2339, 0.8281, 0.3073], ["Nb", 0.4582, 0.7824, 0.4073], ["O", 0.3342, 0.0801, 0.3411], ["O", 0.3059, 0.6388, 0.8275], ["O", 0.4881, 0.3694, 0.2381], ["Nb", 0.287, 0.9317, 0.7571], ["O", 0.0635, 0.4056, 0.8083], ["O", 0.401, 0.7966, 0.4772], ["Nb", 0.7287, 0.7458, 0.4144], ["Nb", 0.3857, 0.4283, 0.2814], ["Nb", 0.0572, 0.3405, 0.407], ["O", 0.2959, 0.3507, 0.8293], ["O", 0.242, 0.0614, 0.6038], ["O", 0.1452, 0.436, 0.3453], ["O", 0.0068, 0.566, 0.8915], ["O", 0.5488, 0.4066, 0.7549], ["O", 0.2805, 0.3708, 0.556], ["Nb", 0.3751, 0.4816, 0.4893], ["Nb", 0.4306, 0.9791, 0.2949], ["Nb", 0.4423, 0.7952, 0.5534], ["O", 0.3027, 0.6856, 0.3682], ["O", 0.5472, 0.211, 0.5509], ["O", 0.7303, 0.4366, 0.4761], ["Hf", 0.7471, 0.3527, 0.6025], ["O", 0.817, 0.7876, 0.5687], ["O", 0.3934, 0.0662, 0.2355], ["O", 0.9496, 0.6532, 0.4608], ["O", 0.0319, 0.7031, 0.3666], ["O", 0.1089, 0.1968, 0.8958], ["O", 0.6998, 0.3143, 0.389], ["O", 0.1322, 0.2025, 0.7583], ["O", 0.8816, 0.1871, 0.3678], ["Hf", 0.0978, 0.6095, 0.8222], ["O", 0.4556, 0.1577, 0.4417], ["O", 0.6993, 0.5147, 0.5744], ["O", 0.9287, 0.5158, 0.5637], ["O", 0.4045, 0.9275, 0.5874], ["O", 0.9731, 0.8738, 0.6537], ["O", 0.3553, 0.7966, 0.7347], ["Nb", 0.4203, 0.6899, 0.77], ["O", 0.221, 0.8271, 0.8197], ["O", 0.6807, 0.1125, 0.449], ["O", 0.7867, 0.2499, 0.5328], ["O", 0.6418, 0.8311, 0.3752], ["Nb", 0.8641, 0.5259, 0.4001], ["O", 0.6277, 0.1381, 0.298], ["O", 0.7057, 0.6626, 0.6744], ["Nb", 0.1201, 0.5995, 0.3207], ["O", 0.3927, 0.5291, 0.7396], ["O", 0.2167, 0.4585, 0.4575], ["O", 0.7231, 0.6698, 0.482], ["O", 0.3901, 0.3498, 0.35], ["O", 0.8994, 0.0654, 0.8153], ["O", 0.9715, 0.6083, 0.7665], ["O", 0.976, 0.1936, 0.4705], ["O", 0.4061, 0.0334, 0.6892], ["O", 0.4929, 0.6384, 0.5414], ["Nb", 0.6987, 0.1532, 0.3673], ["O", 0.7791, 0.483, 0.675], ["Nb", 0.8486, 0.6349, 0.5254], ["O", 0.6192, 0.8233, 0.785], ["Hf", 0.9257, 0.6942, 0.7061], ["H", 0.4656, 0.2715, 0.2358], ["H", 0.3834, 0.0289, 0.1998], ["H", 0.4757, 0.762, 0.2692], ["H", 0.1738, 0.4309, 0.2423], ["H", 0.9533, 0.4709, 0.9046], ["H", 0.2048, 0.2285, 0.9057], ["H", 0.9291, 0.2028, 0.9192], ["H", 0.8123, 0.168, 0.8779]]}, "structure_after_r2scan": {"lattice_angstrom": [[10.97, 0.0, 0.0], [-5.485, 9.5, 0.0], [0.0, 0.0, 25.011]], "sites_fractional": [["W", 0.1666, 0.6986, 0.0663], ["S", 0.8348, 0.3669, 0.0039], ["S", 0.8335, 0.366, 0.1294], ["W", 0.3341, 0.0328, 0.0659], ["S", 0.0007, 0.7003, 0.0039], ["S", 0.0007, 0.699, 0.1295], ["W", 0.1674, 0.1992, 0.0663], ["S", 0.8346, 0.8666, 0.004], ["S", 0.8335, 0.8649, 0.1297], ["W", 0.3338, 0.5325, 0.0658], ["S", 0.9987, 0.1986, 0.0053], ["S", 0.0011, 0.1993, 0.1297], ["W", 0.5008, 0.8658, 0.0662], ["S", 0.1665, 0.532, 0.0034], ["S", 0.1684, 0.5327, 0.1291], ["W", 0.5012, 0.3668, 0.0654], ["S", 0.1668, 0.0321, 0.0036], ["S", 0.168, 0.0333, 0.1292], ["W", 0.6675, 0.6992, 0.0663], ["S", 0.3333, 0.3655, 0.0029], ["S", 0.3349, 0.3664, 0.1281], ["W", 0.8331, 0.0318, 0.0673], ["S", 0.5011, 0.6995, 0.0034], ["S", 0.5003, 0.6986, 0.1289], ["W", 0.6679, 0.1993, 0.0661], ["S", 0.3335, 0.8652, 0.0035], ["S", 0.3337, 0.8653, 0.1286], ["W", 0.8342, 0.5333, 0.0665], ["S", 0.5011, 0.1991, 0.003], ["S", 0.5021, 0.2014, 0.1278], ["W", 0.0008, 0.866, 0.0668], ["S", 0.6686, 0.5338, 0.0031], ["S", 0.6668, 0.5323, 0.1289], ["W", 0.0008, 0.3664, 0.067], ["S", 0.6679, 0.0321, 0.0036], ["S", 0.6662, 0.0325, 0.1295], ["O", 0.1276, 0.8711, 0.7253], ["O", 0.0492, 0.776, 0.5578], ["Nb", 0.4264, 0.0833, 0.6216], ["O", 0.6245, 0.9312, 0.5287], ["Nb", 0.8704, 0.15, 0.6399], ["O", 0.5571, 0.2821, 0.6435], ["O", 0.2456, 0.6498, 0.5638], ["O", 0.2124, 0.4901, 0.6461], ["Nb", 0.3365, 0.1947, 0.3994], ["O", 0.1313, 0.5722, 0.2538], ["Nb", 0.8058, 0.9235, 0.7626], ["O", 0.8696, 0.0619, 0.5767], ["O", 0.3488, 0.2938, 0.6854], ["O", 0.8686, 0.8009, 0.7593], ["O", 0.8228, 0.025, 0.699], ["Nb", 0.0173, 0.0307, 0.4473], ["O", 0.7398, 0.5908, 0.3804], ["O", 0.466, 0.8429, 0.265], ["O", 0.5689, 0.7927, 0.6181], ["O", 0.933, 0.8657, 0.3972], ["Nb", 0.0905, 0.5536, 0.6098], ["O", 0.5069, 0.9608, 0.3721], ["O", 0.8103, 0.9345, 0.4612], ["Nb", 0.6425, 0.6782, 0.602], ["Nb", 0.1224, 0.8944, 0.3515], ["O", 0.4834, 0.4985, 0.6299], ["Nb", 0.6259, 0.2396, 0.4818], ["O", 0.5011, 0.6283, 0.435], ["O", 0.459, 0.5997, 0.2799], ["O", 0.2017, 0.3474, 0.2464], ["Nb", 0.3369, 0.2933, 0.7668], ["O", 0.0627, 0.0187, 0.5162], ["O", 0.0782, 0.2054, 0.6392], ["Nb", 0.2611, 0.3567, 0.6306], ["O", 0.3389, 0.1246, 0.7805], ["O", 0.1514, 0.2015, 0.4048], ["O", 0.9192, 0.4605, 0.3345], ["O", 0.6977, 0.1473, 0.6324], ["O", 0.1799, 0.0034, 0.4222], ["O", 0.9405, 0.3543, 0.6328], ["O", 0.0557, 0.9459, 0.3005], ["O", 0.9017, 0.2409, 0.8863], ["Nb", 0.5835, 0.4448, 0.6827], ["Nb", 0.0467, 0.9248, 0.5877], ["Nb", 0.7946, 0.082, 0.5073], ["Nb", 0.0796, 0.2524, 0.8253], ["O", 0.4103, 0.3446, 0.4592], ["O", 0.9662, 0.4228, 0.4335], ["O", 0.0743, 0.6653, 0.6573], ["O", 0.2329, 0.8199, 0.3106], ["Nb", 0.4592, 0.7769, 0.4075], ["O", 0.3355, 0.0705, 0.3426], ["O", 0.3112, 0.6409, 0.831], ["O", 0.4838, 0.3615, 0.2381], ["Nb", 0.2879, 0.9314, 0.7579], ["O", 0.069, 0.4084, 0.8089], ["O", 0.4004, 0.7877, 0.4777], ["Nb", 0.7299, 0.7399, 0.4157], ["Nb", 0.3772, 0.4168, 0.2804], ["Nb", 0.057, 0.3345, 0.4076], ["O", 0.2931, 0.3451, 0.8314], ["O", 0.2477, 0.055, 0.6042], ["O", 0.1461, 0.4293, 0.3461], ["O", 0.0054, 0.5693, 0.8905], ["O", 0.5511, 0.4102, 0.7545], ["O", 0.285, 0.3662, 0.556], ["Nb", 0.3777, 0.4758, 0.489], ["Nb", 0.4273, 0.9727, 0.2943], ["Nb", 0.4456, 0.7883, 0.5537], ["O", 0.3038, 0.6774, 0.369], ["O", 0.5495, 0.2094, 0.5511], ["O", 0.7359, 0.4336, 0.4764], ["Hf", 0.7502, 0.3497, 0.6031], ["O", 0.8244, 0.7847, 0.5672], ["O", 0.3836, 0.055, 0.2358], ["O", 0.953, 0.6514, 0.4605], ["O", 0.0261, 0.691, 0.3652], ["O", 0.1032, 0.1936, 0.896], ["O", 0.6972, 0.3078, 0.3899], ["O", 0.1347, 0.2111, 0.7572], ["O", 0.8805, 0.1809, 0.3685], ["Hf", 0.1027, 0.6115, 0.8232], ["O", 0.4577, 0.1513, 0.4418], ["O", 0.7006, 0.5126, 0.5742], ["O", 0.9295, 0.5102, 0.5633], ["O", 0.4145, 0.9262, 0.5867], ["O", 0.9752, 0.867, 0.6532], ["O", 0.3438, 0.7823, 0.736], ["Nb", 0.4157, 0.6827, 0.7712], ["O", 0.2232, 0.8303, 0.8206], ["O", 0.6816, 0.1082, 0.4486], ["O", 0.7858, 0.2426, 0.5323], ["O", 0.6425, 0.8231, 0.3756], ["Nb", 0.8629, 0.5175, 0.3996], ["O", 0.6242, 0.1327, 0.298], ["O", 0.7091, 0.6579, 0.6728], ["Nb", 0.1209, 0.5939, 0.3214], ["O", 0.38, 0.5159, 0.7419], ["O", 0.2181, 0.4516, 0.4577], ["O", 0.7223, 0.6627, 0.4829], ["O", 0.3895, 0.3411, 0.3493], ["O", 0.9005, 0.0627, 0.8123], ["O", 0.9762, 0.6071, 0.7667], ["O", 0.9781, 0.1864, 0.4703], ["O", 0.4122, 0.0263, 0.6897], ["O", 0.4961, 0.6324, 0.5408], ["Nb", 0.698, 0.1477, 0.3666], ["O", 0.7817, 0.479, 0.6743], ["Nb", 0.8553, 0.631, 0.525], ["O", 0.6159, 0.8177, 0.7825], ["Hf", 0.9283, 0.6891, 0.7064], ["H", 0.4581, 0.2628, 0.2342], ["H", 0.3605, 0.0098, 0.2009], ["H", 0.4651, 0.7511, 0.2676], ["H", 0.1603, 0.4078, 0.2426], ["H", 0.9428, 0.477, 0.9046], ["H", 0.1955, 0.2095, 0.9048], ["H", 0.9304, 0.2117, 0.9185], ["H", 0.8088, 0.1644, 0.8781]]}, "definitions": "The barrier for holes is the channel's valence edge less the insulator's, and that for electrons is the insulator's conduction edge less the channel's. By our own rule, the glass's valence edge passes over one filled level for every 20 anions, which in oxides usually puts it 0.2 to 0.7 eV under the highest, and with nitrogen can put it further. Its conduction edge passes over up to as many empty levels that are spread over fewer than ten atoms.", "run_times": ["r²SCAN and HSE06 on the channel in our DFT code, 2 runs (3 to 12 atoms): 22 to 28 s each on 16 vCPUs (AMD EPYC, Intel Xeon).", "melt, quench and vibrations of the glass with PET-MAD, 6 runs (100 atoms): 1,700 to 2,120 s each on 4 vCPUs (AMD EPYC).", "r²SCAN relaxation of the glass in our DFT code, 6 runs (100 atoms): 446 to 1,122 s each on 16 vCPUs (AMD EPYC, Intel Xeon).", "levels of the glass in our DFT code, once with HSE06 and twice with dielectric-dependent PBE0, 6 runs (100 atoms): 338 to 763 s each on 16 vCPUs (AMD EPYC, Intel Xeon).", "melt and quench of the film with PET-MAD, 16 runs (119 atoms): 1,902 to 2,332 s each on 4 vCPUs (AMD EPYC).", "relaxation of the sheet on the film with PET-MAD and D3, 16 runs (155 atoms): 352 to 698 s each on 4 vCPUs (AMD EPYC).", "r²SCAN+rVV10 relaxation of the stack in our DFT code, 16 runs (155 atoms): 66 to 136 s each on 16 vCPUs (AMD EPYC)."]}